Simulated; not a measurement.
{"formula": "K2CuVCl6", "space_group": "C2", "property": "magnetic ground state among collinear orders", "method": {"name": "r²SCAN+U+rVV10 (U = 1 eV on V)", "program": "dft", "known_error": "On oxides and halides with a U in our tests, it told rightly whether a magnet has a net moment or is an antiferromagnet in 158 of 184, missed measured ordered moments by 0.3 μB on average, and gave an order to 10 of 11 that really have none. Its competing phases and elements may have used any of our builds. Put on one zero, their energies agreed within 0.13 meV per atom in nine of ten, but about one magnetic run in fifty ended in another state."}, "notes": ["The moments are spins alone, and a site's is that within a sphere whose radius is about 0.4 of its atom's shortest bond.", "r²SCAN binds monovalent Cu in halides too weakly against divalent Cu and the metal, by 0.3 to 0.5 eV for each Cu atom in our tests against measurement. So it makes the real CuCl, CuBr and CuI unstable, and halides with less Cu too stable.", "In our tests on five chlorides and bromides, the gap in r²SCAN with a U was up to 1.5 eV too narrow."], "caution": "Some of these results are doubtful; see the notes after them.", "values": {"magnetic_order": "ferromagnetic", "kind_of_order_is_decided_in_this_method": false, "net_moment_μB_per_formula_unit": 2.0, "magnetisation_T": 0.1, "site_moments_μB": {"Cu": -0.08, "V": 1.81}, "list_of_orders": [{"order": "parallel spins", "energy_meV_per_magnetic_atom": 0}, {"order": "spins opposed in half of the V–V pairs at 6.72 Å, half at 6.84 Å and all at 7.31 Å", "energy_meV_per_magnetic_atom": 0.2}, {"order": "spins opposed in all of the V–V pairs at 6.72 Å, all at 6.84 Å and none at 7.31 Å", "energy_meV_per_magnetic_atom": 1.0}, {"order": "spins opposed in none of the V–V pairs at 6.72 Å, all at 6.84 Å and all at 7.31 Å", "energy_meV_per_magnetic_atom": 2.1}]}, "structure": {"cell": {"a": 11.395, "b": 7.133, "c": 7.314, "beta": 128.49}, "sites": [["K", "4c", 0.2486, 0, 0.7585], ["Cu", "2a", 0, 0.0753, 0], ["V", "2b", 0, 0.4983, 0.5], ["Cl", "4c", 0.0366, 0.7263, 0.3097], ["Cl", "4c", 0.039, 0.2517, 0.3044], ["Cl", "4c", 0.2386, 0.9701, 0.1753]], "relaxed_in": "r²SCAN+U+rVV10 (U = 1 eV on V)", "starting_structure": "a calculated one from the Alexandria database"}, "ground_state": {"method": "r²SCAN+U+rVV10", "program": "dft", "energy_above_hull_meV_per_atom": 21}, "notes_on_the_results": {"notes": ["By their coarse meshes of k-points, the list's energies can be several meV off.", "The magnetic order is undecided, since the lowest states are too close to rank with confidence. One of them has opposed spins and no net moment, and the values are for another.", "This is the lowest state found from seven collinear starts. The list's distances and energies, per V, are from rougher runs with fewer k-points, on the structure relaxed from parallel spins. With the full k-points, and relaxed only where that promised a gain, the best other state lies 0.2 meV per V higher. The gap depends on the order: in r²SCAN+U+rVV10 and on the same k-points, another state, with opposed spins and no net moment, has a gap that is 0.08 eV wider. In the rougher runs, an opposed order at +2.1 meV per V has a gap in r²SCAN+U+rVV10 that is 0.23 eV wider than parallel spins'. The list leaves out further states, from +2.5 up.", "The electrons with a U may settle in several states, and this is the lowest that a search found in this cell."]}}